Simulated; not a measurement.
{"formula": "Rb3MgH5", "space_group": "I4/mcm", "property": "phonon spectrum", "method": {"name": "harmonic phonons by finite displacements in r²SCAN", "program": "The DFT code for the forces and phonopy 4.13 for the interpolation, with our own scripts for the force constants and sums", "known_error": "In our tests of r²SCAN on insulators without moments, the highest optical frequency at Γ, without any longitudinal shift, was typically 1.3% from the measured one (91 crystals) and the entropy at 298 K 1.2% (62), with nine in ten within about 6 and 4%, but one soft polar mode was 30% too low."}, "notes": ["The force constants are from frozen waves at 4 distinct wavevectors, on a superlattice that is at least 15 Å across.", "The LO–TO splitting is from Born charges and ε∞ found by perturbation theory with r²SCAN.", "The sums over the modes are given whether or not the crystal survives to each temperature, and leave out anharmonicity and thermal expansion.", "An instability between the calculated wavevectors could be missed, as could a weak one to a uniform strain.", "The Debye temperature is that of a Debye spectrum with the same mean frequency, and can lie far from the usual one, which rests on the sound waves.", "The dispersion's lines are in the reciprocal axes of the conventional cell, and run from Γ up to the wave that doubles the primitive cell. A point with * is interpolated, which is least sure for the lowest branches, and can make a real mode imaginary. At ζ = 0 the longitudinal modes have their shift for that direction.", "Wavevectors q are in the reciprocal axes of the conventional cell.", "The remaining notes are on the crystal's structure and ground state.", "The gap in r²SCAN is typically 20 to 30% too narrow, by our tests."], "values": {"has_imaginary_modes": false, "highest_frequency_cm-1": 1372, "optical_frequencies_at_gamma_cm-1": [44, 44, 51, 54, 54, 55, 55, 63, 66, 70, 74, 81, 81, 82, 87, 140, 140, 141, 141, 156, 180, 235, 235, 257, 299, 330, 330, 434, 446, 549, 549, 552, 573, 574, 616, 616, 631, 631, 662, 673, 685, 693, 693, 1243, 1243, 1258, 1258, 1259, 1269, 1357, 1363], "frequencies_at_zone_boundary_cm-1": {"q = (1/2, 0, 1/2)": [39, 39, 43, 43, 54, 54, 56, 56, 64, 64, 67, 67, 70, 70, 73, 73, 89, 89, 139, 139, 143, 143, 164, 164, 268, 268, 286, 286, 300, 300, 464, 464, 554, 554, 576, 576, 600, 600, 615, 615, 660, 660, 698, 698, 731, 731, 1242, 1242, 1262, 1262, 1280, 1280, 1363, 1363], "q = (1/2, 1/2, 0)": [42, 44, 47, 48, 50, 52, 56, 57, 59, 60, 64, 69, 73, 76, 81, 81, 82, 88, 133, 136, 140, 153, 165, 172, 190, 245, 258, 278, 332, 374, 437, 492, 527, 558, 571, 574, 581, 586, 615, 628, 631, 632, 716, 725, 732, 752, 1240, 1245, 1260, 1262, 1274, 1281, 1361, 1367], "q = (0, 0, 1)": [44, 44, 47, 47, 48, 50, 50, 60, 62, 63, 65, 65, 72, 73, 83, 83, 88, 92, 133, 133, 138, 138, 172, 178, 204, 210, 210, 272, 347, 347, 485, 547, 548, 574, 574, 596, 596, 608, 609, 609, 621, 629, 703, 707, 726, 726, 1240, 1240, 1260, 1262, 1262, 1309, 1360, 1372]}, "dispersion_cm-1": {"(ζ, 0, 0)": {"ζ = 0": [0, 0, 0, 44, 44, 51, 54, 55, 55, 56, 63, 66, 70, 74, 81, 81, 82, 87, 140, 141, 141, 156, 166, 180, 235, 235, 257, 299, 330, 330, 434, 446, 549, 552, 573, 574, 613, 616, 631, 631, 662, 673, 685, 690, 693, 760, 1243, 1243, 1258, 1259, 1269, 1301, 1357, 1363], "ζ = 1/2*": [37, 40, 45, 47, 51, 53, 58, 58, 58, 61, 66, 71, 71, 72, 73, 74, 87, 89, 137, 137, 141, 152, 156, 169, 249, 275, 279, 282, 306, 309, 453, 475, 546, 561, 573, 574, 600, 607, 614, 624, 635, 681, 684, 707, 718, 746, 1240, 1244, 1260, 1262, 1279, 1284, 1361, 1366], "ζ = 1": [44, 44, 47, 47, 48, 50, 50, 60, 62, 63, 65, 65, 72, 73, 83, 83, 88, 92, 133, 133, 138, 138, 172, 178, 204, 210, 210, 272, 347, 347, 485, 547, 548, 574, 574, 596, 596, 608, 609, 609, 621, 629, 703, 707, 726, 726, 1240, 1240, 1260, 1262, 1262, 1309, 1360, 1372]}, "(ζ, ζ, 0)": {"ζ = 0": [0, 0, 0, 44, 44, 51, 54, 55, 55, 56, 63, 66, 70, 74, 81, 81, 82, 87, 140, 141, 141, 156, 166, 180, 235, 235, 257, 299, 330, 330, 434, 446, 549, 552, 573, 574, 613, 616, 631, 631, 662, 673, 685, 690, 693, 760, 1243, 1243, 1258, 1259, 1269, 1301, 1357, 1363], "ζ = 1/4*": [27, 31, 45, 45, 46, 52, 53, 55, 59, 60, 64, 68, 72, 74, 75, 78, 86, 87, 138, 139, 140, 156, 160, 173, 238, 268, 272, 283, 309, 331, 437, 464, 536, 563, 572, 575, 594, 601, 624, 631, 648, 661, 695, 700, 717, 759, 1241, 1244, 1260, 1260, 1270, 1293, 1362, 1362], "ζ = 1/2": [42, 44, 47, 48, 50, 52, 56, 57, 59, 60, 64, 69, 73, 76, 81, 81, 82, 88, 133, 136, 140, 153, 165, 172, 190, 245, 258, 278, 332, 374, 437, 492, 527, 558, 571, 574, 581, 586, 615, 628, 631, 632, 716, 725, 732, 752, 1240, 1245, 1260, 1262, 1274, 1281, 1361, 1367]}, "(0, 0, ζ)": {"ζ = 0": [0, 0, 0, 44, 44, 51, 54, 54, 55, 55, 63, 66, 70, 75, 81, 81, 82, 87, 140, 140, 141, 141, 180, 181, 235, 235, 257, 299, 330, 330, 446, 502, 549, 549, 552, 573, 616, 616, 631, 631, 662, 673, 685, 693, 693, 724, 1243, 1243, 1258, 1258, 1269, 1311, 1357, 1363], "ζ = 1/2*": [28, 28, 42, 47, 47, 52, 54, 54, 59, 59, 63, 64, 66, 78, 82, 82, 86, 88, 137, 137, 140, 140, 176, 180, 221, 221, 256, 264, 339, 339, 465, 525, 550, 558, 558, 584, 612, 612, 615, 615, 648, 652, 691, 711, 711, 719, 1242, 1242, 1260, 1260, 1264, 1310, 1358, 1368], "ζ = 1": [44, 44, 47, 47, 48, 50, 50, 60, 62, 63, 65, 65, 72, 73, 83, 83, 88, 92, 133, 133, 138, 138, 172, 178, 204, 210, 210, 272, 347, 347, 485, 547, 548, 574, 574, 596, 596, 608, 609, 609, 621, 629, 703, 707, 726, 726, 1240, 1240, 1260, 1262, 1262, 1309, 1360, 1372]}}, "density_of_states": {"bin_width_cm-1": 100, "percent_of_modes": [33, 11, 7, 4, 3, 10, 10, 6, 0, 0, 0, 0, 11, 4]}, "mean_frequency_cm-1": 440, "mean_frequency_by_element_cm-1": {"Rb": 65, "Mg": 213, "H": 711}, "debye_temperature_of_the_mean_frequency_K": 845, "widest_gap_cm-1": 479, "branch_groups": [{"branches": 18, "range_cm-1": [0, 92], "kinetic_energy_percent": {"Rb": 97}}, {"branches": 6, "range_cm-1": [133, 181], "kinetic_energy_percent": {"Mg": 82, "H": 11}}, {"branches": 6, "range_cm-1": [190, 374], "kinetic_energy_percent": {"H": 98}}, {"branches": 16, "range_cm-1": [434, 760], "kinetic_energy_percent": {"H": 97}}, {"branches": 2, "range_cm-1": [1239, 1245], "kinetic_energy_percent": {"H": 97}}, {"branches": 4, "range_cm-1": [1258, 1311], "kinetic_energy_percent": {"H": 97}}, {"branches": 2, "range_cm-1": [1357, 1372], "kinetic_energy_percent": {"H": 100}}], "zero_point_energy_meV_per_atom": 81.9, "vibrational_free_energy_meV_per_atom": {"50 K": 81, "100 K": 77, "200 K": 60, "298 K": 36, "600 K": -69, "1000 K": -262}, "vibrational_entropy_J_per_K_mol_atoms": {"50 K": 5.1, "100 K": 11.4, "200 K": 20.0, "298 K": 26.4, "600 K": 40.1, "1000 K": 51.7}, "isochoric_heat_capacity_J_per_K_mol_atoms": {"50 K": 7.2, "100 K": 10.7, "200 K": 14.6, "298 K": 17.3, "600 K": 21.7, "1000 K": 23.5}, "isochoric_specific_heat_at_298_K_J_per_g_K": 0.546, "mean_on_site_force_constant_N_per_m": {"Rb": 26, "Mg": 137, "H": 38}, "rms_displacement_along_one_axis_at_298_K_Å": {"Rb": 0.169, "Mg": 0.146, "H": 0.244}, "rms_displacement_along_one_axis_at_0_K_Å": {"Rb": 0.058, "Mg": 0.07, "H": 0.183}, "rms_displacement_by_axis_at_298_K_Å": {"Rb": {"c": 0.171, "perpendicular to c": 0.168}, "Mg": {"c": 0.13, "perpendicular to c": 0.153}, "H": {"c": 0.239, "perpendicular to c": 0.246}}}, "structure": {"cell": {"a": 7.885, "c": 12.296}, "sites": [["Rb", "4a", 0, 0, 0.25], ["Rb", "8h", 0.1794, 0.6794, 0], ["Mg", "4b", 0, 0.5, 0.25], ["H", "4c", 0, 0, 0], ["H", "16l", 0.1308, 0.6308, 0.3418]], "relaxed_in": "r²SCAN", "starting_structure": "a calculated one from the Materials Project"}, "ground_state": {"method": "r²SCAN", "program": "dft", "energy_above_hull_meV_per_atom": 15, "magnetic_order": "none"}, "notes_on_the_results": {"notes": ["The optical frequencies at Γ are without the shift of the longitudinal modes, which takes none above the highest.", "The zone's boundary is listed only where a wave doubles the cell. The softest mode there has 95% of its kinetic energy on Rb. Rb moves furthest."]}, "run_times": {"this_property": ["r²SCAN single point (18 atoms, 4×4×4 k-mesh): 12 s on 4 vCPUs (AMD EPYC).", "r²SCAN single point, 41 runs: from 9 s (18 atoms, 4×4×4 k-mesh) to 20 s (36 atoms, 32 k-points) on 16 vCPUs (AMD EPYC), summing to 10 min.", "r²SCAN DFPT permittivity and Born charges with their ground state (18 atoms, 3×3×3 k-mesh, further k-points of its own for the field's response): 10 s on 16 vCPUs (AMD EPYC).", "phonopy, phonon spectrum and thermal properties from given force constants (18 atoms): 4 s on 4 vCPUs (AMD EPYC).", "phonopy, phonon density of states from given force constants (18 atoms): 2 s on 4 vCPUs (AMD EPYC).", "phonopy, phonon dispersion from given force constants (18 atoms): 1 s on 4 vCPUs (AMD EPYC).", "Together these used 2.7 vCPU-hours."]}}